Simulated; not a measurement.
{"formula": "Ca3Ta4O12F2", "space_group": "R-3m", "property": "phonon spectrum", "method": {"name": "harmonic phonons by finite displacements in r²SCAN", "program": "Our DFT code for the forces and phonopy 4.13 for the interpolation, with our own scripts for the force constants and sums", "known_error": "In our tests of r²SCAN, 11 of 136 crystals with a measured structure had an imaginary mode, and in 7 crystals whose lowest mode was at 20i to 73i cm⁻¹, VASP's lay within 9 cm⁻¹ of it."}, "notes": ["The force constants are from frozen waves at 4 distinct wavevectors, on a superlattice that is at least 14 Å across.", "The LO–TO splitting is from Born charges and ε∞ found by perturbation theory in our DFT code with r²SCAN.", "The zone's boundary is listed only where a wave doubles the cell.", "The dispersion's lines are in the reciprocal axes of the conventional cell, and run from Γ up to the wave that doubles the primitive cell. A point with * is interpolated, which is least sure for the lowest branches, and can make a real mode imaginary. At ζ = 0 the longitudinal modes have their shift for that direction.", "A negative frequency is an imaginary one.", "Wavevectors q are in the reciprocal axes of the conventional cell.", "The values leave out spin–orbit coupling.", "The remaining notes are on the crystal's structure and ground state.", "In a wide-gap oxide of Ti, V, Nb, Ta, Mo or W, the gap in r²SCAN is typically 0 to 15% below the measured edge of absorption, by our tests."], "caution": "Some of these results are doubtful; see the notes after them.", "structure": {"cell": {"a": 7.422, "c": 17.81}, "sites": [["Ca", "9d", 0.5, 0, 0.5], ["Ta", "3b", 0, 0, 0.5], ["Ta", "9e", 0.5, 0, 0], ["O", "18h", 0.1236, 0.8764, 0.6913], ["O", "18h", 0.1302, 0.8698, 0.4415], ["F", "6c", 0, 0, 0.138]], "relaxed_in": "r²SCAN", "starting_structure": "a calculated one from the Materials Project"}, "values": {"has_imaginary_modes": true, "most_imaginary_frequency_cm-1": -16, "most_imaginary_at": "Γ", "highest_frequency_cm-1": 918, "optical_frequencies_at_gamma_cm-1": [-16, 51, 51, 54, 54, 75, 83, 83, 91, 110, 111, 111, 128, 128, 155, 155, 160, 193, 227, 233, 233, 241, 241, 243, 243, 243, 265, 298, 305, 306, 306, 334, 334, 341, 342, 342, 359, 359, 365, 389, 389, 409, 422, 422, 456, 469, 469, 515, 534, 534, 539, 555, 623, 623, 640, 669, 669, 904, 904, 913], "frequencies_at_zone_boundary_cm-1": {"q = (0, 0, 3/2)": [13, 40, 40, 71, 77, 77, 89, 89, 107, 116, 116, 134, 134, 138, 138, 140, 140, 155, 156, 156, 174, 174, 191, 208, 231, 231, 257, 273, 275, 275, 302, 304, 304, 334, 347, 347, 350, 350, 369, 379, 379, 392, 392, 410, 412, 412, 450, 450, 450, 477, 508, 508, 510, 536, 641, 651, 651, 662, 662, 804, 900, 904, 904], "q = (1/2, 0, 1/2)": [29, 47, 57, 57, 74, 75, 88, 100, 113, 115, 125, 128, 128, 135, 141, 143, 147, 156, 159, 164, 177, 206, 218, 231, 242, 245, 256, 265, 273, 275, 287, 287, 292, 292, 298, 338, 356, 371, 374, 379, 385, 389, 393, 411, 421, 423, 426, 446, 449, 496, 515, 523, 533, 584, 617, 631, 647, 663, 668, 811, 891, 902, 913], "q = (0, 1/2, 1)": [31, 50, 53, 77, 77, 92, 93, 101, 113, 119, 126, 135, 137, 140, 140, 143, 145, 153, 156, 168, 174, 223, 224, 233, 237, 238, 241, 260, 263, 278, 279, 285, 296, 329, 336, 341, 359, 363, 374, 380, 388, 388, 395, 405, 412, 426, 448, 449, 451, 500, 500, 508, 517, 593, 612, 647, 652, 660, 666, 854, 857, 904, 912]}, "dispersion_cm-1": {"(ζ, 0, 0)": {"ζ = 0": [-16, 0, 0, 0, 51, 53, 54, 64, 75, 83, 87, 91, 110, 111, 128, 128, 148, 155, 160, 193, 220, 227, 233, 235, 241, 241, 243, 243, 247, 265, 298, 305, 306, 306, 334, 341, 342, 342, 359, 359, 365, 386, 389, 409, 421, 422, 456, 469, 469, 470, 515, 534, 539, 555, 619, 623, 640, 669, 669, 787, 904, 904, 913], "ζ = 3/4*": [29, 54, 62, 71, 77, 84, 87, 93, 100, 110, 112, 129, 130, 133, 140, 144, 146, 154, 159, 163, 193, 196, 204, 216, 223, 248, 260, 265, 279, 285, 292, 292, 303, 308, 324, 343, 351, 363, 374, 376, 385, 389, 389, 397, 415, 423, 431, 458, 464, 483, 512, 513, 524, 556, 633, 639, 644, 664, 668, 811, 884, 904, 915], "ζ = 3/2": [31, 50, 53, 77, 77, 92, 93, 101, 113, 119, 126, 135, 137, 140, 140, 143, 145, 153, 156, 168, 174, 223, 224, 233, 237, 238, 241, 260, 263, 278, 279, 285, 296, 329, 336, 341, 359, 363, 374, 380, 388, 388, 395, 405, 412, 426, 448, 449, 451, 500, 500, 508, 517, 593, 612, 647, 652, 660, 666, 854, 857, 904, 912]}, "(ζ, ζ, 0)": {"ζ = 0": [-16, 0, 0, 0, 51, 53, 54, 64, 75, 83, 87, 91, 110, 111, 128, 128, 148, 155, 160, 193, 220, 227, 233, 235, 241, 241, 243, 243, 247, 265, 298, 305, 306, 306, 334, 341, 342, 342, 359, 359, 365, 386, 389, 409, 421, 422, 456, 469, 469, 470, 515, 534, 539, 555, 619, 623, 640, 669, 669, 787, 904, 904, 913], "ζ = 1/3*": [48, 60, 63, 72, 88, 92, 99, 103, 110, 112, 123, 125, 132, 135, 139, 144, 147, 159, 159, 173, 187, 223, 231, 233, 240, 243, 251, 259, 268, 270, 278, 283, 292, 304, 309, 349, 355, 366, 378, 382, 389, 398, 398, 406, 411, 420, 429, 435, 470, 491, 511, 521, 527, 598, 599, 638, 652, 661, 665, 829, 868, 908, 915], "ζ = 1/2": [31, 50, 53, 77, 77, 92, 93, 101, 113, 119, 126, 135, 137, 140, 140, 143, 145, 153, 156, 168, 174, 223, 224, 233, 237, 238, 241, 260, 263, 278, 279, 285, 296, 329, 336, 341, 359, 363, 374, 380, 388, 388, 395, 405, 412, 426, 448, 449, 451, 500, 500, 508, 517, 593, 612, 647, 652, 660, 666, 854, 857, 904, 912]}, "(0, 0, ζ)": {"ζ = 0": [-16, 0, 0, 0, 51, 51, 54, 54, 75, 83, 83, 91, 111, 111, 128, 128, 155, 155, 158, 193, 222, 227, 233, 233, 241, 241, 243, 243, 243, 271, 305, 306, 306, 310, 334, 334, 342, 342, 354, 359, 359, 389, 389, 407, 422, 422, 456, 469, 469, 475, 515, 534, 534, 539, 623, 623, 640, 669, 669, 775, 904, 904, 913], "ζ = 3/4*": [-9, 32, 32, 68, 68, 74, 77, 77, 85, 102, 102, 102, 120, 120, 137, 137, 153, 153, 161, 171, 192, 193, 193, 217, 235, 235, 262, 283, 283, 284, 286, 296, 296, 326, 337, 337, 347, 347, 361, 365, 365, 388, 388, 407, 416, 416, 457, 464, 464, 474, 513, 520, 520, 538, 634, 634, 640, 669, 669, 789, 904, 904, 907], "ζ = 3/2": [13, 40, 40, 71, 77, 77, 89, 89, 107, 116, 116, 134, 134, 138, 138, 140, 140, 155, 156, 156, 174, 174, 191, 208, 231, 231, 257, 273, 275, 275, 302, 304, 304, 334, 347, 347, 350, 350, 369, 379, 379, 392, 392, 410, 412, 412, 450, 450, 450, 477, 508, 508, 510, 536, 641, 651, 651, 662, 662, 804, 900, 904, 904]}}, "density_of_states": {"bin_width_cm-1": 50, "percent_of_modes": [2, 11, 14, 7, 8, 10, 6, 11, 7, 4, 5, 1, 4, 4, 0, 0, 1, 2, 3], "percent_imaginary": "<0.1"}, "mean_frequency_cm-1": null, "zero_point_energy_meV_per_atom": null, "vibrational_entropy_J_per_K_mol_atoms": null, "isochoric_heat_capacity_J_per_K_mol_atoms": null}, "ground_state": {"method": "r²SCAN", "program": "our DFT code", "energy_above_hull_meV_per_atom": 21, "magnetic_order": "none"}, "notes_on_the_results": {"notes": ["There are imaginary modes at 1 of the 4 wavevectors that were calculated. The lowest calculated mode is 16i cm⁻¹ at Γ. It has 90% of its kinetic energy on Ta, and moves the atoms mostly perpendicular to c. Ta moves furthest. So the crystal would probably distort at 0 K, unless zero-point motion prevents it. Heat can make such a structure stable, which harmonic phonons can't show.", "The optical frequencies at Γ are without the shift of the longitudinal modes, which takes none above the highest.", "The sums over the modes don't count as values, since they need every mode to be real. With every imaginary mode taken as a real one of the same size, the sums over the zone give a mean frequency of 333 cm⁻¹, a zero-point energy of 62.0 meV per atom, and at 298 K an entropy of 22.6 and a heat capacity of 19.6 J/(K·mol of atoms). The lowest gap in the spectrum runs from 670 to 775 cm⁻¹.", "The remaining notes are on the crystal's structure and ground state.", "Another structure of this formula, one from the Materials Project in space group P4_332, lies 18 meV per atom below the crystal."]}, "run_times": {"this_property": ["Our DFT code, r²SCAN single point (21 atoms, 4×4×4 k-mesh): 14 s on 4 vCPUs (AMD EPYC).", "Our DFT code, r²SCAN single point, 65 runs: from 8 s (21 atoms, 4×4×4 k-mesh) to 27 s (42 atoms, 32 k-points) on 16 vCPUs (AMD EPYC), summing to 21 min.", "Our DFT code, r²SCAN DFPT permittivity and Born charges with their ground state (21 atoms, 50 k-points, further k-points of its own for the field's response): 16 s on 16 vCPUs (AMD EPYC).", "phonopy, phonon spectrum and thermal properties from given force constants (21 atoms): 4 s on 4 vCPUs (AMD EPYC).", "phonopy, phonon density of states from given force constants (21 atoms): 2 s on 4 vCPUs (AMD EPYC).", "phonopy, phonon dispersion from given force constants (21 atoms): 2 s on 4 vCPUs (AMD EPYC).", "Together these used 5.8 vCPU-hours."]}}